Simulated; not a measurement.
{"material": "amorphous SiO₂/largely crystalline HfO₂ with an oxide layer of 75% P and 25% Ti", "family": "dipole layers between amorphous silica and largely crystalline hafnia", "design": {"dopant": "P", "codopant": "Ti", "share": 25}, "added_cations_1e14_per_cm2": {"P": 5.44, "Ti": 1.81}, "method": "Learned potentials made this structure. NEP89 quenched the two films, and PET-MAD relaxed them, and then, with every mass set to 25 u, melted the middle of the stack at 5000 K, held it at 3200 K for 4.5 ps, cooled it to 1400 K in 9 ps and then to 100 K, and relaxed it. r²SCAN at 500 eV (PAW, Γ point, dipole correction) then relaxed it for up to 12 steps, towards 0.12 eV/Å. Atoms tagged 0 stayed where the potentials put them, and those tagged 2 moved as one body. The undoped stacks' and crystalline oxides' values were calculated beforehand in the DFT code, with the same PAW files. A threshold shift is the vacuum step of a blank, which is the same stack with a layer of HfO₂, less this stack's. Each film's order is measured by the strongest Bragg peak of its outermost 12 cations, which is 1 in a perfect crystal. With only that many atoms, even a glass has a sizeable peak by chance. They are mostly atoms that are held during the melt, so either film can be less ordered nearer the layer. A cell counts only if a chain of bonds to oxygen joins the silica to the hafnia. By our own rule, a bond is within 1.25 times the sum of two covalent radii, or 3.1 Å for Ag, Cd, Hg, Tl, Pb, Bi and Po. This test wasn't applied to the blank's cells, or to those of the check against measurements. In trials with P alone, no chain of bonds joined the silica to the hafnia in 3 of 16 cells. The shift of such a cell is that of two separate faces with the oxide between them, and not of a bonded gate stack.", "check_against_measurements": "This method missed its check: for six elements, differences between mean shifts were 0.32 V off, where 0.25 was allowed and predicting no change gives 0.44. That supports a large change's direction, and not its size. The other quantities are unchecked. No measured shift was compared for P. Measured with Ti alone, in other stacks: about +0.25 V for 1 nm of its oxide (Maeng et al., Applied Physics Letters 96, 082905, 2010).", "limits": "There is no silicon channel, gate metal or fixed charge, and the layer was put at the interface by hand. The potentials have no explicit long-range electrostatics. PET-MAD's energies favour large dipoles more than r²SCAN's do, so it probably exaggerates differences between layers. The slab's free faces can set its gap. The melt's height is fixed by an assumed volume for each oxide, which the added thickness mostly repeats.", "zero_of_the_shifts": "The blank only adds HfO₂ to HfO₂, which should shift nothing, yet its vacuum step lies 0.26 ± 0.05 V from that of the stack with no layer, for an unknown cause. So the zero of these shifts is unsure by about that much, and those from the blank were mostly more negative than the measured ones.", "threshold_shift_of_all_cells_V": {"mean": -0.419, "standard_error": 0.09, "cells": 112, "mean_from_the_stack_with_no_layer": -0.178}, "r2SCAN": {"vacuum_step_hafnia_less_silica_eV": -1.277, "slab_gap_eV": 3.312, "highest_filled_state_shares": {"Si": 0.0, "O": 0.95, "Hf": 0.05, "Ti": 0.0, "P": 0.0}, "lowest_empty_state_shares": {"Si": 0.01, "O": 0.22, "Hf": 0.02, "Ti": 0.74, "P": 0.01}, "threshold_shift_V": -0.35, "largest_force_left_eV_per_angstrom": 0.215, "dopants": {"P": {"effective_coordination_number": 3.93, "oxygen_bond_angstrom": 1.534, "share_of_its_oxygens_on_Si": 0.3, "share_of_its_oxygens_on_Hf": 0.48}, "Ti": {"effective_coordination_number": 3.84, "oxygen_bond_angstrom": 1.823, "share_of_its_oxygens_on_Si": 0.25, "share_of_its_oxygens_on_Hf": 0.38}}, "strongest_Bragg_peak_of_the_outermost": {"Hf": 1.0, "Si": 0.51}, "fewest_bonds_to_cut_to_part_the_films": 6, "Si_O_Si_bridges": 44, "oxygens_on_one_Si": 10, "O_O_bonds": 0}, "structure_from_the_learned_potentials": {"cell_angstrom": [10.5, 10.5, 30.0], "elements": "Si Si O O Si O O Si O Si Si Si O O O O Si Si O O O O Si O O O O O Si O Si O O O O O Si O Si O Si O O O O O O O O O Si O Si Si Si Si O Si O O O O O Si Si O O O O O O Si O O O O O O Hf O O O O O Hf O O Hf O Hf O O Hf O O O Hf Hf O Hf Hf O O Hf O O O O Hf Hf O Hf Hf Hf O O O O Hf O O O O O O O Hf O Hf Hf O O Hf O O O O Hf Hf Hf O Hf O O Ti O O P O O P O Ti P O O O O O P O P O O O O P O O O O", "tags": "100111101110010111010010101001011010100111000111111010001110000100111010112212212112222221111121121222211212222121211112221111112122212121211122111111111111111111111111111", "positions_angstrom": [[2.769, 2.413, 14.469], [10.06, 7.42, 6.329], [2.42, 7.739, 7.467], [3.882, 7.658, 9.593], [7.867, 2.723, 11.218], [0.444, 3.473, 9.373], [6.315, 6.225, 9.639], [6.4, 3.985, 6.875], [3.155, 0.803, 14.381], [2.759, 1.06, 12.028], [7.124, 0.174, 14.991], [7.18, 6.887, 6.022], [9.618, 8.591, 7.38], [6.312, 10.457, 11.028], [2.889, 2.609, 8.391], [0.891, 9.484, 10.222], [10.124, 4.315, 10.476], [7.401, 5.009, 9.525], [6.654, 5.325, 5.932], [0.72, 5.161, 11.292], [2.307, 5.9, 5.671], [6.117, 7.909, 5.292], [4.753, 6.342, 10.157], [0.992, 3.598, 6.865], [4.192, 4.796, 9.881], [8.722, 7.001, 5.463], [6.923, 4.622, 17.7], [6.251, 1.048, 8.439], [8.091, 9.01, 7.745], [1.481, 5.438, 16.005], [3.432, 8.661, 8.317], [2.22, 1.149, 10.496], [8.236, 7.878, 13.065], [0.709, 1.144, 8.313], [6.934, 3.894, 10.615], [4.889, 4.062, 7.445], [1.197, 5.946, 12.587], [2.571, 5.163, 8.146], [4.986, 8.916, 5.917], [2.706, 5.672, 13.05], [1.606, 0.201, 9.334], [10.187, 9.51, 12.718], [0.806, 8.001, 5.425], [0.138, 6.085, 7.09], [6.625, 2.439, 6.294], [1.802, 1.034, 17.949], [8.156, 1.549, 10.128], [6.98, 2.078, 12.413], [9.33, 3.342, 11.538], [8.978, 5.316, 9.853], [4.072, 6.552, 13.194], [2.778, 10.134, 8.31], [0.995, 9.09, 11.818], [1.266, 2.675, 8.2], [3.678, 4.028, 8.511], [6.469, 0.862, 6.814], [4.776, 6.604, 11.754], [5.904, 0.852, 12.327], [4.156, 9.59, 16.056], [7.447, 4.266, 8.074], [7.717, 10.283, 6.758], [4.834, 8.659, 7.523], [3.55, 8.438, 5.23], [7.116, 0.392, 9.686], [1.484, 5.181, 6.92], [7.299, 7.582, 7.508], [2.199, 2.318, 12.855], [7.887, 9.544, 9.241], [6.011, 0.198, 13.816], [5.354, 0.035, 5.889], [4.368, 1.162, 12.011], [2.321, 7.546, 5.852], [9.327, 3.997, 18.875], [7.945, 6.609, 18.746], [3.665, 4.347, 24.719], [6.11, 7.841, 24.766], [7.567, 0.945, 21.184], [6.43, 6.089, 22.954], [7.547, 0.842, 23.234], [3.73, 8.0, 13.819], [3.709, 6.086, 22.758], [2.653, 7.655, 20.937], [3.362, 7.161, 17.026], [8.964, 9.589, 22.757], [7.548, 4.34, 23.24], [8.918, 7.842, 24.715], [3.664, 0.842, 24.709], [2.299, 7.838, 23.236], [6.105, 0.837, 24.759], [7.893, 0.216, 17.675], [5.078, 0.533, 20.61], [6.47, 3.84, 15.179], [6.84, 9.612, 20.569], [4.811, 4.35, 20.78], [8.912, 0.844, 24.711], [6.375, 9.551, 18.62], [8.37, 3.222, 17.162], [10.212, 6.089, 24.343], [10.46, 2.174, 20.202], [2.299, 4.341, 23.24], [4.964, 9.587, 24.338], [6.429, 2.592, 22.952], [1.184, 9.59, 22.956], [8.762, 6.158, 20.536], [4.391, 4.665, 16.376], [6.109, 4.336, 24.77], [8.801, 10.17, 19.404], [8.958, 2.595, 22.758], [4.961, 6.088, 24.346], [2.295, 0.841, 23.239], [3.708, 2.597, 22.76], [0.878, 4.208, 19.612], [7.55, 7.839, 23.24], [4.009, 2.507, 20.711], [1.18, 6.089, 22.949], [6.39, 6.958, 16.797], [2.223, 9.994, 12.438], [7.831, 7.859, 21.119], [8.449, 2.586, 20.368], [8.916, 4.347, 24.716], [3.712, 9.587, 22.754], [1.178, 2.59, 22.949], [2.581, 0.926, 21.101], [5.194, 8.239, 20.883], [2.225, 3.864, 20.993], [1.131, 9.39, 19.617], [0.122, 0.527, 19.039], [0.18, 6.075, 20.011], [10.211, 9.589, 24.345], [4.302, 6.295, 20.66], [0.86, 7.837, 24.766], [0.855, 0.841, 24.768], [4.961, 2.59, 24.345], [9.568, 1.605, 17.602], [0.859, 4.337, 24.766], [7.373, 2.046, 18.654], [3.668, 7.84, 24.708], [3.578, 9.696, 20.655], [10.21, 2.59, 24.343], [1.916, 7.766, 18.878], [6.787, 9.618, 16.18], [5.143, 8.515, 17.331], [6.435, 9.588, 22.946], [8.958, 6.092, 22.758], [3.085, 9.538, 14.689], [4.108, 3.394, 14.242], [1.784, 3.57, 17.876], [5.101, 4.344, 15.006], [1.324, 3.242, 14.869], [3.142, 2.289, 16.233], [2.644, 2.253, 17.654], [1.13, 7.526, 12.182], [2.967, 5.477, 17.151], [0.16, 8.778, 16.196], [0.611, 7.735, 17.211], [9.746, 4.2, 15.853], [7.558, 1.451, 15.917], [9.734, 9.742, 16.904], [9.871, 8.162, 14.949], [0.557, 4.536, 15.164], [5.037, 5.694, 14.208], [9.112, 8.862, 13.672], [3.616, 8.893, 18.748], [0.278, 5.365, 13.858], [2.668, 5.743, 19.049], [3.782, 2.366, 18.668], [6.697, 6.081, 18.019], [7.871, 4.405, 21.073], [1.38, 9.416, 15.518], [5.452, 6.363, 18.917], [8.518, 10.177, 14.252]]}, "structure_after_r2SCAN": {"cell_angstrom": [10.5, 10.5, 30.0], "elements": "Si Si O O Si O O Si O Si Si Si O O O O Si Si O O O O Si O O O O O Si O Si O O O O O Si O Si O Si O O O O O O O O O Si O Si Si Si Si O Si O O O O O Si Si O O O O O O Si O O O O O O Hf O O O O O Hf O O Hf O Hf O O Hf O O O Hf Hf O Hf Hf O O Hf O O O O Hf Hf O Hf Hf Hf O O O O Hf O O O O O O O Hf O Hf Hf O O Hf O O O O Hf Hf Hf O Hf O O Ti O O P O O P O Ti P O O O O O P O P O O O O P O O O O", "tags": "100111101110010111010010101001011010100111000111111010001110000100111010112212212112222221111121121222211212222121211112221111112122212121211122111111111111111111111111111", "positions_angstrom": [[2.619, 2.6, 14.251], [10.06, 7.42, 6.329], [2.42, 7.739, 7.467], [3.877, 7.658, 9.582], [7.878, 2.743, 11.19], [0.433, 3.48, 9.356], [6.308, 6.234, 9.615], [6.4, 3.985, 6.875], [3.058, 0.977, 13.939], [2.704, 1.167, 12.052], [6.98, 0.299, 14.761], [7.18, 6.887, 6.022], [9.618, 8.591, 7.38], [6.247, 10.505, 10.98], [2.889, 2.609, 8.391], [0.853, 9.48, 10.115], [10.128, 4.341, 10.448], [7.401, 5.028, 9.513], [6.654, 5.325, 5.932], [0.744, 5.219, 11.207], [2.307, 5.9, 5.671], [6.117, 7.909, 5.292], [4.749, 6.344, 10.133], [0.992, 3.598, 6.865], [4.193, 4.798, 9.874], [8.722, 7.001, 5.463], [6.717, 4.89, 17.474], [6.251, 1.048, 8.439], [8.091, 9.01, 7.745], [1.189, 5.642, 15.922], [3.432, 8.661, 8.317], [2.14, 1.166, 10.496], [8.164, 7.969, 12.808], [0.709, 1.144, 8.313], [6.938, 3.905, 10.586], [4.889, 4.062, 7.445], [1.136, 6.056, 12.496], [2.571, 5.163, 8.146], [4.986, 8.916, 5.917], [2.623, 5.833, 13.067], [1.607, 0.218, 9.319], [10.092, 9.648, 12.537], [0.806, 8.001, 5.425], [0.138, 6.085, 7.09], [6.625, 2.439, 6.294], [1.607, 1.123, 17.718], [8.166, 1.547, 10.125], [6.956, 2.118, 12.37], [9.336, 3.372, 11.516], [8.977, 5.34, 9.832], [4.028, 6.665, 13.145], [2.778, 10.134, 8.31], [0.924, 9.168, 11.714], [1.266, 2.675, 8.2], [3.678, 4.028, 8.511], [6.469, 0.862, 6.814], [4.761, 6.61, 11.726], [5.791, 0.978, 12.198], [3.958, 9.947, 15.894], [7.447, 4.266, 8.074], [7.717, 10.283, 6.758], [4.834, 8.659, 7.523], [3.55, 8.438, 5.23], [7.117, 0.4, 9.677], [1.484, 5.181, 6.92], [7.299, 7.582, 7.508], [2.056, 2.55, 12.652], [7.882, 9.545, 9.24], [5.784, 0.304, 13.678], [5.354, 0.035, 5.889], [4.306, 1.393, 11.786], [2.321, 7.546, 5.852], [9.052, 4.301, 18.655], [7.751, 6.901, 18.437], [3.376, 4.565, 24.383], [5.821, 8.059, 24.431], [7.28, 1.175, 20.837], [6.141, 6.307, 22.619], [7.258, 1.059, 22.899], [3.744, 8.161, 13.688], [3.42, 6.304, 22.423], [2.323, 7.859, 20.728], [3.431, 7.285, 16.36], [8.674, 9.807, 22.422], [7.258, 4.558, 22.905], [8.628, 8.06, 24.38], [3.374, 1.06, 24.374], [2.009, 8.056, 22.901], [5.816, 1.055, 24.424], [7.692, 0.41, 17.443], [4.774, 0.726, 20.305], [6.336, 3.895, 15.15], [6.53, 9.812, 20.297], [4.536, 4.563, 20.424], [8.622, 1.061, 24.375], [6.108, 9.787, 18.365], [8.005, 3.417, 16.795], [9.922, 6.307, 24.008], [10.221, 2.47, 19.949], [2.009, 4.558, 22.905], [4.674, 9.805, 24.002], [6.14, 2.809, 22.617], [0.894, 9.808, 22.621], [8.489, 6.35, 20.218], [4.178, 4.66, 16.25], [5.82, 4.554, 24.434], [8.623, 10.367, 19.129], [8.668, 2.812, 22.423], [4.671, 6.306, 24.01], [2.006, 1.059, 22.903], [3.419, 2.815, 22.424], [0.589, 4.384, 19.268], [7.261, 8.057, 22.904], [3.809, 2.652, 20.405], [0.89, 6.307, 22.614], [6.22, 7.214, 16.491], [2.162, 10.032, 12.346], [7.529, 8.035, 20.786], [8.174, 2.832, 20.03], [8.626, 4.565, 24.38], [3.422, 9.805, 22.418], [0.889, 2.808, 22.613], [2.306, 1.184, 20.74], [4.873, 8.459, 20.57], [1.908, 4.209, 20.68], [0.91, 9.668, 19.511], [-0.091, 0.806, 18.821], [-0.046, 6.405, 19.659], [9.921, 9.806, 24.01], [3.99, 6.488, 20.304], [0.571, 8.055, 24.43], [0.565, 1.059, 24.432], [4.671, 2.808, 24.009], [9.32, 1.886, 17.447], [0.569, 4.555, 24.431], [7.078, 2.282, 18.319], [3.378, 8.058, 24.373], [3.245, 9.866, 20.294], [9.92, 2.808, 24.007], [1.323, 7.892, 18.882], [6.649, 9.788, 15.97], [4.86, 8.692, 17.101], [6.145, 9.806, 22.611], [8.668, 6.309, 22.422], [2.991, 9.684, 14.474], [4.037, 3.491, 14.084], [1.541, 3.643, 17.637], [4.963, 4.422, 14.926], [1.208, 3.487, 14.693], [2.882, 2.292, 15.959], [2.42, 2.36, 17.396], [1.039, 7.618, 12.104], [2.834, 5.776, 16.846], [0.016, 9.032, 15.951], [0.436, 8.001, 17.0], [9.533, 4.327, 15.62], [7.466, 1.601, 15.631], [9.616, 10.048, 16.618], [9.709, 8.355, 14.756], [0.364, 4.72, 15.01], [4.98, 5.785, 14.167], [8.982, 8.989, 13.435], [3.24, 8.86, 18.458], [0.118, 5.552, 13.707], [2.483, 6.075, 18.687], [3.585, 2.506, 18.364], [6.505, 6.36, 17.719], [7.56, 4.625, 20.757], [1.255, 9.599, 15.248], [5.246, 6.652, 18.599], [8.325, 10.295, 13.957]]}, "notes_on_the_results": {"note": "This is one small cell. Its step scatters from cell to cell by 0.6 to 1.2 V, depending on the layer, so only the mean of many is a prediction. A state's shares are as the DFT code divides it among the atoms, and another division would give other shares. In 32 of the 112 cells in the mean, cutting 3 bonds or fewer would part the two films. The other 80 have a mean shift of −0.44 ± 0.11 V."}, "run_times": ["melt and quench of 2 cells with the learned potential PET-MAD, 64 runs (171 atoms): 2,286 to 6,537 s each on 4 vCPUs (AMD EPYC, Intel Xeon).", "r²SCAN relaxation, 127 runs (171 atoms): 95 to 1,172 s each on 16 vCPUs (AMD EPYC, Intel Xeon).", "HSE06 single point, 3 runs (171 atoms): 509 to 821 s each on 16 vCPUs (AMD EPYC, Intel Xeon)."]}